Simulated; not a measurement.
{"formula": "AgSc(SeO4)2", "space_group": "C2/m", "property": "spin–orbit splittings at the band edges", "method": {"name": "r²SCAN with spin–orbit coupling", "program": "dft", "known_error": "In our tests on 11 semiconductors with no atom heavier than tellurium, r²SCAN's split-off energies were typically 5% under the measured ones (in Carrier and Wei, arXiv:cond-mat/0403409), while its gaps are usually too narrow, and its spin splittings have had only one test against measurement (Sakano et al., arXiv:1205.3005)."}, "notes": ["The bands, and so the gap, were made self-consistent with spin–orbit coupling, with no atom moved.", "The crystal has an inversion, which with time reversal keeps every level twofold, so no band's spins are split.", "Coordinates of k are in the reciprocal axes of the conventional cell.", "The remaining notes are on the crystal's structure and ground state.", "r²SCAN puts Cu's and Ag's filled d levels too high, so such a compound's gap is typically 0.8 to 1.5 eV too narrow, and can close."], "values": {"r²SCAN_gap_without_the_coupling_eV": 2.58, "r²SCAN_gap_with_the_coupling_eV": 2.53, "valence_top_at": "zone-boundary point k = (0.5, 0.5, −0.5)", "conduction_bottom_at": "Γ", "valence_spin_splitting_meV": 0, "valence_spin_splitting_coefficient_α_eV_Å": 0, "conduction_spin_splitting_meV": 0, "conduction_spin_splitting_coefficient_α_eV_Å": 0}, "structure": {"cell": {"a": 8.59, "b": 5.611, "c": 7.308, "beta": 91.4}, "sites": [["Ag", "2a", 0, 0, 0], ["Sc", "2c", 0, 0, 0.5], ["Se", "4i", 0.3531, 0, 0.2694], ["O", "4i", 0.233, 0, 0.4414], ["O", "4i", 0.2693, 0, 0.0695], ["O", "8j", 0.0337, 0.2614, 0.7061]], "relaxed_in": "r²SCAN", "starting_structure": "a calculated one, made by putting other elements into a structure from the Materials Project or the Crystallography Open Database and relaxing it with the learned potential PET-OMat"}, "ground_state": {"method": "r²SCAN", "program": "dft", "energy_above_hull_meV_per_atom": 12, "magnetic_order": "none"}, "notes_on_the_results": {"notes": ["Without the coupling, neither edge is a threefold level that lies clear of the other bands, so no split-off energy is given."]}, "run_times": {"this_property": ["r²SCAN+SOC single point with band energies (12 atoms, 48 k-points, with a search for the band edges over many further k-points): 10 s on 16 vCPUs (AMD EPYC)."]}}